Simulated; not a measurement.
{"formula": "Ca2Co12As7", "space_group": "P-6", "property": "Bader charges", "method": {"name": "r²SCAN, with Bader's analysis of the density", "program": "our DFT code", "known_error": "In our tests on over 100 crystals, our DFT code's and VASP's mean charges of an element differed by 0.01 e in the median, and by about 0.3 e at most, in perchlorates, where our DFT code's match a calculation with all the electrons."}, "notes": ["Sites are numbered by element in the order of the structure's list, and are given only where an element's atoms differ by 0.05 e or more.", "A Bader charge is not an oxidation state: in a salt it's usually smaller, and in an alloy it also counts how the atoms share the space.", "Our own script averages the atoms' charges, and gives any maximum of the density on a bond between two like atoms of a non-metal or metalloid to those atoms.", "Electrons between the atoms, as in an electride, count as an atom's unless the density has a maximum there.", "The remaining notes are on the crystal's structure and ground state.", "r²SCAN puts the magnetic metals Cr, Fe and Co too low in energy beside many of their compounds, so one that has been made can seem unstable, most of all where that element is among its competing phases.", "r²SCAN can give a metal moments that are too large, or that the real one lacks, and can choose the wrong order."], "structure": {"cell": {"a": 9.273, "c": 3.754}, "sites": [["Ca", "1a", 0, 0, 0], ["Ca", "1d", "1/3", "2/3", 0.5], ["Co", "3j", 0.0915, 0.3871, 0], ["Co", "3j", 0.3899, 0.2123, 0], ["Co", "3k", 0.0476, 0.7605, 0.5], ["Co", "3k", 0.5529, 0.1295, 0.5], ["As", "1e", "2/3", "1/3", 0], ["As", "3j", 0.0797, 0.6315, 0], ["As", "3k", 0.2599, 0.0415, 0.5]], "relaxed_in": "r²SCAN", "starting_structure": "a calculated one from the Alexandria database"}, "values": {"mean_charges_e": {"Ca": 1.35, "Co": 0.1, "As": -0.56}, "charges_of_unlike_sites_e": {"Co1": 0.08, "Co2": 0.01, "Co3": -0.03, "Co4": 0.35, "As1": -0.36, "As2": -0.59, "As3": -0.61}, "mean_basin_volumes_Å3": {"Ca": 11.9, "Co": 11.6, "As": 16.6}}, "ground_state": {"method": "r²SCAN", "program": "our DFT code", "energy_above_hull_meV_per_atom": 44, "magnetic_order": "ferromagnetic"}, "run_times": {"this_property": ["Our DFT code, r²SCAN single point with Bader charges (21 atoms, 468 k-points, spin-polarised): 2.7 min on 16 vCPUs (AMD EPYC)."]}}